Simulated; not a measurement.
{"formula": "Pd3Al2", "space_group": "I4/mmm", "property": "orbital make-up of the electronic states", "method": {"name": "r²SCAN, with Löwdin's projections of the states", "program": "our DFT code", "known_error": "In our tests on 61 crystals, our DFT code and VASP agreed within 0.05 eV on a centre and 1 point on a share nine times in ten, but another choice of orbitals often changes a share by 10 to 60% of itself, and typically moves a centre by 0.1 eV, or by 0.3 for an early metal's d and 0.7 for a metal's p."}, "notes": ["Our DFT code projects the states on free atoms' orbitals, made orthogonal by Löwdin's method, and our own script averages over energy, so counts and shares are approximate.", "A shell's centre is the mean energy of the middle 80% of its filled states, over all its element's atoms, and its marks are the means around their 10% and 90% points. Its count includes its share of the bonds, so a formally empty shell has one too.", "Energies are from the Fermi level, and states are counted down to −12 eV, or −17 for Al 3p. A shell may have gaps between its marks, so its centre is a mean and needn't be a level. Weight in a distant band can pull a mark far out, and the centre too.", "Densities of states are of both spins, and are converged to about 5%, except beside narrow peaks and in dips. Those at the Fermi level are averaged over about 0.1 eV, so beside a steep edge they take in its tail.", "The rest of the states lies in shells that aren't named, such as most elements' outer s, or in no orbital, as between the atoms. Most metals' empty p shells aren't projected on, so their neighbours' counts and shares take in part of that weight."], "structure": {"cell": {"a": 3.049, "c": 15.38}, "sites": [["Pd", "2a", 0, 0, 0], ["Pd", "4e", 0, 0, 0.1886], ["Al", "4e", 0, 0, 0.3977]], "relaxed_in": "r²SCAN", "starting_structure": "a calculated one from the Alexandria database"}, "values": {"filled_shells": {"Pd 4d": {"electrons_per_atom": 9.4, "centre_eV": -3.62, "lower_mark_eV": -5.6, "upper_mark_eV": -1.7}, "Al 3p": {"electrons_per_atom": 2.1, "centre_eV": -4.22, "lower_mark_eV": -7.6, "upper_mark_eV": -0.7}}, "states_at_the_fermi_level_per_eV_per_atom": 0.3, "mean_states_per_eV_per_atom_in_ranges_from_the_fermi_level": {"−1.5 to 0 eV": 0.42, "−0.3 to 0 eV": 0.32, "0 to 0.3 eV": 0.28, "0 to 1.5 eV": 0.27}, "shares_at_the_fermi_level_percent": {"Pd 4d": 40, "Al 3p": 39, "the rest": 21}, "states_at_the_fermi_level_per_eV_per_atom_of_its_element": {"Pd 4d": 0.2, "Al 3p": 0.29}}, "ground_state": {"method": "r²SCAN", "program": "our DFT code", "energy_above_hull_meV_per_atom": 18, "magnetic_order": "none"}, "notes_on_the_results": {"notes": ["Within 1.5 eV of the Fermi level the density of states, per eV and atom and averaged over about 0.1 eV, is highest (0.53) at −1.40 eV. Within 1.5 eV of the Fermi level it is lowest (0.25) at the upper end of that range."]}, "run_times": {"this_property": ["Our DFT code, r²SCAN single point with density of states (5 atoms, 12×12×12 k-mesh, 22×22×22 k-mesh for the density of states): 9 s on 16 vCPUs (AMD EPYC)."]}}